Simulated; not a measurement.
{"formula": "Hf3GeO8", "space_group": "P-43m", "property": "point defect", "of": {"defect": "interstitial Hf"}, "method": {"name": "r²SCAN supercell at one k-point, searched from several starting structures in PBEsol, corrected for its size, and set against HSE06's band edges", "program": "VASP 6.6.1, with our DFT code for the band edges and the permittivity, and pydefect 0.10.1 for the correction", "known_error": "This sort of defect wasn't checked systematically, but donors' levels deeper than 0.1 eV were 0.4 eV from measured ones on average, and anion vacancies' 0.6 eV; formation energies were 0.5 eV off for Schottky and Frenkel pairs, nearly all in halides, and a like calculation of neutral oxygen vacancies was 0.8 eV off."}, "notes": ["Where Hf has a partly filled d or f shell, its levels are less sure, since r²SCAN misplaces such a shell.", "The remaining notes are on the crystal's structure and ground state.", "The gap in r²SCAN is typically 20 to 30% too narrow, by our tests."], "caution": "Some of these results are doubtful; see the notes after them.", "structure": {"cell": {"a": 5.036}, "sites": [["Hf", "3c", 0, 0.5, 0.5], ["Ge", "1a", 0, 0, 0], ["O", "4e", 0.2043, 0.2043, 0.2043], ["O", "4e", 0.6997, 0.6997, 0.6997]], "relaxed_in": "r²SCAN", "starting_structure": "a calculated one from the Alexandria database"}, "values": {"host_band_gap_eV": 6.1, "stable_charges": [4, 3, 2, 0, -2, -3], "transition_levels": [{"charges": "+4/+3", "above_valence_band_eV": 3.07, "below_conduction_band_eV": 3.04}, {"charges": "+3/+2", "above_valence_band_eV": 3.43, "below_conduction_band_eV": 2.67}, {"charges": "+2/0", "above_valence_band_eV": 4.45, "below_conduction_band_eV": 1.65}, {"charges": "0/-2", "above_valence_band_eV": 5.16, "below_conduction_band_eV": 0.94}, {"charges": "-2/-3", "above_valence_band_eV": 5.78, "below_conduction_band_eV": 0.33}], "formation_energy_with_fermi_level_at_valence_band_top_eV": {"+4": -4.94, "+3": -1.88, "+2": 1.56, "+1": 6.55, "0": 10.47, "-1": 16.17, "-2": 20.79, "-3": 26.57, "-4": 32.69}, "formation_energy_with_fermi_level_in_mid_gap_eV": 7.27, "growth_for_these_energies": {"favours_the_defect": "most", "chemical_potentials_from_elements_at_0_K_eV": {"Hf": -5.84}, "in_equilibrium_with": ["the phases into which the crystal would decompose, in its place", "elemental Ge", "solid HfO₂ from the Materials Project", "solid HfGeO₄ from the Materials Project"]}, "opposite_growth": {"chemical_potentials_from_elements_at_0_K_eV": {"Hf": -9.21}, "in_equilibrium_with": ["the phases into which the crystal would decompose, in its place", "O₂ gas at 1000 K and 1 bar", "solid HfO₂ from the Materials Project"], "adds_to_formation_energy_eV": 3.36}, "unpaired_electrons": {"+4": 0, "+3": 1, "+2": 0, "0": 0, "-2": 0, "-3": 1}, "capture_of_a_carrier": {"charge_before": 3, "captures": "hole", "zero_phonon_line_eV": 3.07, "relaxation_energy_eV": 0.92, "mean_phonon_energy_meV": 64, "huang_rhys_factor": 14.4, "classical_barrier_to_nonradiative_capture_eV": 1.26, "emission_peak_if_radiative_eV": 2.15, "emission_width_at_300_K_eV": 0.62}}, "ground_state": {"method": "r²SCAN", "program": "our DFT code", "energy_above_hull_meV_per_atom": 13, "magnetic_order": "none"}, "notes_on_the_results": {"notes": ["Charges from +4 to −4 were calculated, in a supercell of 96 atoms whose images lie 10.1 Å apart. There, at one mean-value k-point, away from Γ, VASP relaxed 20 defect structures with PBEsol, and then, with r²SCAN, the best at each charge that the defect held. A relaxation stops, often at its first step in the second functional, once it is predicted to gain under 4 meV more in the first or 8 meV in the second, and that gain is counted. One that runs out of steps may have up to 50 meV left. The size correction (after Kumagai and Oba) uses a static permittivity of 19.7.", "Aligned by the mean electrostatic potential, HSE06's valence-band top lies 0.74 eV below r²SCAN's, and its conduction-band bottom 0.50 eV above r²SCAN's, whose gap is 4.86 eV with the supercell's settings. These values leave out spin–orbit coupling, which hardly changes the ground state's gap. Unless it is said below, a deep level stays put while those edges move, so its depth changes by that edge's shift.", "The level (+2/0) takes more than one electron at once (negative U), and there the charge +1 lies 0.54 eV higher. The level (0/−2) takes more than one electron at once (negative U), and there the charge −1 lies 0.55 eV higher.", "At a charge of +4, it has 8 O at 2.12 to 2.17 Å. At a charge of +3, with one unpaired electron and 46% of the atoms' spin on one Hf, it has 8 O at 2.13 to 2.23 Å. At a charge of +2, it has 8 O at 2.15 to 2.25 Å. At a charge of 0, it has 8 O at 2.17 to 2.44 Å and 1 Ge at 2.55 Å. At a charge of −2, it has 8 O at 2.21 to 2.31 Å and 2 Hf at 2.70 Å.", "These energies put the crystal 13 meV per atom above its competing phases of other formulas, which is within the functional's error, so it is taken as level with them, which narrows the chemical potentials' range or fixes them. From its element at 0 K, whatever else that would form, it costs 5.84 eV less.", "At a charge of +3 the defect can capture a hole from the valence-band top, which frees 3.07 eV. The atoms then move, by 2.1 amu^½ Å in mass-weighted distance, and give 0.92 eV to phonons, so the emission peaks at 2.15 eV. Of that relaxation, 0.44 eV is the correction for the cell's size, mostly for the ions' polarisation beyond it. The motion and its forces are only those within the cell. By the forces that set off that motion, the phonons' mean energy is 64 meV, and so the Huang–Rhys factor is 14. That makes the band 0.57 eV wide at half its height in the cold, and 0.62 eV at 300 K. The two states' parabolas cross 1.3 eV up, which is the classical barrier to capture without light. Any error in HSE06's gap passes into these energies. Stiff modes rule the phonons' mean energy, so the Huang–Rhys factor is a lower bound. This isn't the light of a transition within Hf's own d or f shells, which wasn't calculated. The hole is taken from its band's edge, though by this method it first traps itself in this crystal, by 0.71 eV, which would lower the zero-phonon line by as much. In our tests in GaN, this method's emission peaks were 0.15 to 0.9 eV too low.", "O₂ is taken as no richer than at 1000 K and 1 bar, and all else is at 0 K. With the Fermi level less than 1.24 eV above the valence-band top its energy is below zero, so it would form until it had pushed the Fermi level back.", "At a charge of −4, where it isn't stable, the last carriers may be the band's own, which only so small a cell holds near the defect. The size correction reaches 1.9 eV, so the energy at a charge of +4 is less sure. The level (−2/−3) lies inside r²SCAN's own conduction band, and would leave the gap if it moved with that edge to HSE06's. By this method, the last electron at a charge of −3 is bound hardly more deeply, if at all, than one that traps itself in the perfect crystal, which gains 0.31 eV with its self-interaction avoided. So it may belong or pass to the host, and that charge may not be stable. Its structure at a charge of −3 isn't described here, and may differ by bonds that are broken or made. Each charge's spin was chosen at a k-point that splits degenerate levels, and in PBEsol unless another came close there, so a higher one may be the true one. Only its likeliest places were calculated, so a lower one may have been missed. Only the nearest neighbours are listed, so longer bonds may be left out. HSE06 often makes so wide a gap too narrow, by a few tenths of an eV or, in the widest, by over 2 eV, so levels may lie further from one edge or both than is given, and one just inside the true gap may be missed. The edges' error also passes into the formation energies of charged states, and of those with a shallow or localised carrier.", "Another form of this crystal is 1 meV per atom lower, so this one may be unstable to a distortion that this supercell can't hold."]}, "run_times": {"this_property": ["Our DFT code, r²SCAN single point (12 atoms, 5×5×5 k-mesh): 7 s on 4 vCPUs (AMD EPYC).", "Our DFT code, HSE06 single point with band energies (12 atoms, 54 k-points, bands at 1 k-point): 20 s on 16 vCPUs (AMD EPYC).", "Our DFT code, r²SCAN single point with band energies (12 atoms, 128 k-points, bands at 4 k-points): 7 s on 4 vCPUs (AMD EPYC).", "Our DFT code, r²SCAN DFPT Γ-point phonons, permittivity and Born charges with their ground state (12 atoms, 5×5×5 k-mesh, further k-points of its own for the field's response): 22 s on 16 vCPUs (AMD EPYC).", "pydefect, finite-size charge corrections, 28 runs: 2 to 3 s each on 4 vCPUs, summing to 69 s.", "Its runs, timed or not, include those on the perfect crystal, and any on an element, but not those behind its hull of competing phases."]}}